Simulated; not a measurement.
{"formula": "SrMg2As2", "space_group": "P-3m1", "property": "Seebeck coefficient against doping and temperature", "of": {"carriers": "holes"}, "method": {"name": "Boltzmann equation at a constant relaxation time, on r²SCAN's bands with spin–orbit coupling and without rVV10", "program": "The DFT code and BoltzTraP2 26.3.1"}, "notes": ["BoltzTraP2 interpolated the bands from 322 k-points that symmetry leaves distinct, and misses further points near the edges by about 2 meV.", "Each mass is that of one parabolic band with as many holes and the same conductivity or Seebeck coefficient.", "The values without an axis are for grains of all orientations side by side.", "While one sign of carrier conducts, the coefficient depends on how the relaxation time changes with energy, and not on its length. The second set of values has scattering in proportion to the density of states, which in doped crystals missed measurements by more, nearly always falling short, and sometimes had the wrong sign.", "Doping only moves the Fermi level in the static crystal's bands, which is crude at 10²¹ per cm³. Phonon drag and polarons are left out, and whether the crystal can be so doped or so heated isn't calculated.", "The remaining notes are on the crystal's structure and ground state.", "The gap in r²SCAN+rVV10 is typically 20 to 30% too narrow, by our tests."], "caution": "Some of these results are doubtful; see the notes after them.", "structure": {"cell": {"a": 4.401, "c": 7.385}, "sites": [["Sr", "1a", 0, 0, 0], ["Mg", "2d", "1/3", "2/3", 0.3715], ["As", "2d", "1/3", "2/3", 0.738]], "relaxed_in": "r²SCAN+rVV10", "starting_structure": "a calculated one from the Materials Project"}, "values": {"net_doping_per_cm3": [1e+18, 1e+19, 1e+20, 1e+21], "seebeck_coefficient_microvolt_per_K": {"300 K": [487, 293, 126, 44], "600 K": [593, 396, 211, 86], "900 K": [661, 464, 273, 123]}, "seebeck_coefficient_with_scattering_by_density_of_states_microvolt_per_K": {"300 K": [421, 230, 76, 14], "600 K": [520, 324, 143, 31], "900 K": [580, 383, 194, 52]}, "seebeck_coefficient_by_axis_microvolt_per_K": {"a": {"300 K": [489, 294, 126, 45], "600 K": [594, 397, 211, 87], "900 K": [663, 465, 274, 125]}, "c": {"300 K": [484, 290, 125, 44], "600 K": [591, 394, 209, 83], "900 K": [658, 460, 270, 117]}}, "conductivity_over_relaxation_time_1e18_per_ohm_m_s": {"300 K": [0.043, 0.42, 4.0, 32], "600 K": [0.039, 0.38, 3.7, 31], "900 K": [0.035, 0.35, 3.4, 30]}, "conductivity_over_relaxation_time_by_axis_1e18_per_ohm_m_s": {"a": {"300 K": [0.042, 0.42, 4.0, 32], "600 K": [0.038, 0.38, 3.7, 31], "900 K": [0.035, 0.35, 3.4, 30]}, "c": {"300 K": [0.044, 0.44, 4.1, 32], "600 K": [0.039, 0.39, 3.8, 31], "900 K": [0.036, 0.35, 3.5, 29]}}, "undoped_seebeck_coefficient_microvolt_per_K": {"900 K": -354}, "undoped_seebeck_coefficient_with_scattering_by_density_of_states_microvolt_per_K": {"900 K": -220}, "undoped_seebeck_coefficient_by_axis_microvolt_per_K": {"a": {"900 K": -508}, "c": {"900 K": 391}}, "undoped_conductivity_over_relaxation_time_1e18_per_ohm_m_s": {"900 K": 0.00048}, "undoped_conductivity_over_relaxation_time_by_axis_1e18_per_ohm_m_s": {"a": {"900 K": 0.0006}, "c": {"900 K": 0.00025}}, "undoped_carriers_of_each_sign_per_cm3": {"900 K": 4700000000000000.0}, "fermi_level_below_the_valence_band_top_eV": {"300 K": [-0.08, -0.02, 0.07, 0.29], "600 K": [-0.22, -0.1, 0.04, 0.28], "900 K": [-0.39, -0.21, -0.02, 0.25]}, "conductivity_mass_in_electron_masses": {"300 K": [0.66, 0.67, 0.71, 0.89], "600 K": [0.73, 0.73, 0.76, 0.91], "900 K": [0.8, 0.8, 0.82, 0.94]}, "seebeck_mass_in_electron_masses": {"300 K": [0.95, 0.96, 1.0, 1.5], "600 K": [1.1, 1.1, 1.1, 1.5], "900 K": [1.2, 1.2, 1.3, 1.5]}, "highest_power_factor_over_relaxation_time_1e10_W_per_m_K2_s": {"300 K": 6.3, "600 K": 23, "900 K": 45}, "doping_at_that_power_factor_per_cm3": {"300 K": 1e+20, "600 K": 1e+21, "900 K": 1e+21}, "seebeck_coefficient_at_that_power_factor_microvolt_per_K": {"300 K": 115, "600 K": 86, "900 K": 123}, "with_a_coefficient_of_at_least_100_microvolt_per_K": {"highest_power_factor_over_relaxation_time_1e10_W_per_m_K2_s": {"600 K": 22}, "doping_at_that_power_factor_per_cm3": {"600 K": 7e+20}, "seebeck_coefficient_at_that_power_factor_microvolt_per_K": {"600 K": 100}}, "gap_of_these_bands_eV": 1.64}, "ground_state": {"method": "r²SCAN+rVV10", "program": "dft", "energy_above_hull_meV_per_atom": 0, "magnetic_order": "none"}, "notes_on_the_results": {"notes": ["The bands have a gap of 1.64 eV, against a gap of 1.73 eV without spin–orbit coupling.", "Within 0.3 eV of their top, the valence bands have maxima at Γ (one valley, shared by 2 bands) and at Γ (one valley, 0.28 eV lower).", "The undoped values hang on the gap, and the coefficient above all on the assumption that electrons and holes have the same relaxation time. At 900 K they hold only for a perfect crystal, since a real one's defects can outnumber so few carriers. At 900 K the coefficient can be tens of μV/K off, since the sums count no state over 18 kT from the Fermi level. At 300 and 600 K the gap is too wide for the sums to give them.", "The highest power factor is sought among the dopings of 10¹⁷ to 10²¹ per cm³ that give the coefficient the carriers' own sign, and leave the Fermi level within 0.5 eV of the gap. At 600 and 900 K it is still rising at one of those limits. At 600 K its coefficient is under 100 μV/K in size, so the carriers' own conduction of heat would leave a poor thermoelectric."], "on_the_method": {"known_error": "In our only tests with gaps over 1 eV in r²SCAN, on three oxides and TiCoSb, whose gaps reach 2.2 eV, it fell short of all 14 measured coefficients, typically by a third."}}, "run_times": {"this_property": ["r²SCAN single point, 2 runs (5 atoms): 6 s (75 k-points) and 7 s (375 k-points) on 4 vCPUs (AMD EPYC).", "r²SCAN single point with band energies, 2 runs (5 atoms, 75 k-points): 7 s (bands at 25 k-points) and 9 s (bands at 69 k-points) on 4 vCPUs (AMD EPYC).", "r²SCAN+SOC single point with band energies (5 atoms, 75 k-points, bands at 44 k-points): 16 s on 4 vCPUs (AMD EPYC).", "r²SCAN+SOC single point with band energies, 2 runs (5 atoms, 75 k-points): 11 s (bands at 154 k-points) and 14 s (bands at 164 k-points) on 16 vCPUs (AMD EPYC).", "BoltzTraP2, band interpolation and Boltzmann transport (5 atoms, 7 bands, 322 irreducible k-points): 6 s on 4 vCPUs (AMD EPYC).", "BoltzTraP2, band interpolation and search for valleys (5 atoms, 7 bands, 322 irreducible k-points): 6 s on 4 vCPUs (AMD EPYC).", "Together these used 10 vCPU-minutes."]}}